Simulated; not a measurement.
{"material": "amorphous Hf₉₀Sr₁₀ oxynitride with 17% N", "family": "amorphous high-κ oxides", "design": {"base": "Hf", "second": "Sr", "second_percent": 10, "third": null, "third_percent": 0, "fourth": null, "fourth_percent": 0, "nitrogen": 17}, "nominal_atomic_percent": {"Hf": 32.71, "N": 10.82, "O": 52.83, "Sr": 3.63}, "method": "One cell of this glass, which learned potentials quenched from the melt and DFT then relaxed. One cell's values scatter about the glass's. Springs kept the hot anions from pairing. So fast a quench leaves more disorder than a real glass has, and the composition may really crystallise or unmix. VASP then calculated the cells in r²SCAN+rVV10 at one k-point, without spin. A cell counts as relaxed if no force is over 0.15 eV/Å. A learned potential proposes how the ions follow a strain or a field, and directions in which it slides are pinned. That can leave one cell's modulus a fifth too high. The moduli are Voigt's averages, an upper bound. Neighbours are counted within 1.32 times the cation's usual distance to its three nearest anions, and their means are over the cations. The mean bond length averages each kind of bond's median. The formation energy is from the elements' crystals and molecules, whose runs had their own cutoff and k-meshes, with no correction. The electrons' responses are plain r²SCAN's. The spectrum is of independent electrons on a finer mesh, with the empty bands raised by HSE06's shift. Tauc's line is fitted where α is 30,000 to 200,000 per cm, and no gap is given where it ends well below the cells' lowest transitions. The index is at 633 nm, from ε∞ in a finite field, with that spectrum's dispersion.", "check_against_measurements": {"summary": "Against measurements on dense films and bulk glasses of oxides and oxynitrides, this method's mean error, and its root-mean-square error in a change, were: density 1% low and 5% (45 cases); Young's modulus 18% low and 21% (29 cases); index 1% high and 3% (34 cases); dielectric constant κ 3% low and 37% (76 cases); Tauc gap 13% low and 23% (31 cases, and 1 with no value). Over amorphous materials of all sorts, they were 1% high and 2% for 50 bond lengths, and 1% high and 13% for 53 coordination numbers. No formation energy or thermal conductivity was compared.", "properties": {"density": {"bar": "met", "least_change_taken_as_resolved": "12%"}, "Young's modulus": {"bar": "missed, with an error in a change of 21% (23% among films), against a bar of 11% and 64% for predicting no change", "least_change_taken_as_resolved": "26%"}, "refractive index": {"bar": "missed, with an error in a change of 4.1% among films, against a bar of 3.5% and 19% for predicting no change", "least_change_taken_as_resolved": "7%"}, "dielectric constant κ": {"bar": "missed, with an error in a change of 37% (45% among films), against a bar of 15% and 90% for predicting no change", "least_change_taken_as_resolved": "57%"}, "Tauc gap": {"bar": "missed, with an error in a change of 23%, against a bar of 9% and 39% for predicting no change", "least_change_taken_as_resolved": "26%"}, "mean bond length": {"bar": "missed, with an error in a change of 2.7% among films, against a bar of 2% and 22% for predicting no change", "least_change_taken_as_resolved": "4%"}, "mean coordination number": {"bar": "missed, with an error in a change of 13% (15% among films), against a bar of 10% and 69% for predicting no change", "least_change_taken_as_resolved": "17%"}}}, "atoms_in_the_cell": {"Hf": 32, "N": 10, "O": 53, "Sr": 4}, "density_g_per_cm3": 8.929, "youngs_modulus_gpa": 132.348, "mean_coordination": 6.306, "mean_bond_length_angstrom": 2.202, "formation_energy_ev_per_atom": -3.333, "bulk_modulus_gpa": 113.527, "shear_modulus_gpa": 50.681, "failures": [], "structure_from_the_learned_potential": {"cubic_cell_side_angstrom": 10.954, "positions_angstrom": {"Hf": [[9.813, 9.791, 2.85], [2.925, 0.845, 6.921], [7.766, 2.394, 9.463], [6.108, 8.93, 4.23], [9.361, 7.096, 4.546], [4.466, 4.975, 10.058], [7.357, 7.5, 1.366], [1.178, 9.241, 0.192], [0.412, 1.79, 5.09], [9.485, 5.062, 10.22], [9.783, 7.763, 7.763], [5.325, 1.594, 4.315], [5.98, 0.741, 7.405], [7.902, 3.229, 5.881], [1.603, 3.374, 8.462], [6.367, 5.499, 4.435], [1.681, 7.034, 8.617], [7.205, 9.329, 8.833], [3.02, 3.672, 2.628], [4.545, 8.198, 7.146], [3.228, 1.133, 10.098], [10.217, 4.297, 3.281], [1.316, 5.144, 0.515], [1.521, 9.058, 5.898], [10.622, 10.918, 8.526], [6.924, 5.553, 8.241], [4.41, 6.514, 2.138], [4.479, 8.689, 10.897], [8.245, 1.324, 3.348], [9.12, 10.448, 5.728], [6.688, 0.182, 0.605], [1.262, 7.53, 2.672]], "N": [[10.09, 0.577, 3.982], [1.657, 1.115, 8.776], [10.366, 8.919, 4.962], [0.649, 8.777, 7.774], [5.633, 8.376, 2.344], [4.589, 1.686, 6.193], [7.026, 0.328, 9.274], [0.707, 9.441, 2.191], [8.969, 9.709, 7.695], [6.711, 3.28, 4.239]], "O": [[6.416, 1.035, 2.52], [8.795, 3.345, 10.91], [2.349, 5.707, 2.287], [3.344, 3.197, 9.525], [2.691, 8.525, 9.86], [5.234, 8.656, 9.025], [7.034, 2.5, 7.562], [4.329, 5.142, 3.851], [7.898, 9.962, 4.075], [6.471, 2.038, 0.067], [3.13, 8.15, 1.571], [0.134, 6.179, 3.771], [4.302, 0.533, 8.562], [8.659, 0.1, 1.611], [3.743, 1.949, 3.181], [1.881, 3.237, 1.107], [6.933, 5.012, 6.34], [8.988, 7.922, 2.441], [9.188, 2.793, 2.444], [10.575, 10.043, 10.337], [4.359, 4.473, 1.164], [8.562, 5.218, 3.894], [2.275, 8.005, 4.336], [1.72, 2.606, 6.54], [1.761, 0.143, 5.272], [10.661, 6.598, 9.203], [6.27, 4.238, 9.669], [3.325, 9.773, 6.742], [7.588, 1.121, 5.472], [0.8, 7.195, 0.652], [9.589, 1.479, 9.238], [7.834, 7.309, 8.475], [2.696, 7.37, 6.899], [0.388, 3.976, 9.948], [5.085, 6.723, 0.181], [1.588, 5.172, 7.649], [1.192, 3.42, 3.811], [2.106, 0.118, 0.463], [7.009, 9.03, 0.001], [10.448, 4.921, 1.328], [4.976, 10.549, 4.339], [9.733, 6.441, 6.349], [4.691, 10.679, 0.36], [5.091, 7.463, 5.382], [7.4, 7.322, 4.703], [8.628, 4.414, 8.514], [6.204, 9.69, 6.916], [6.412, 5.943, 2.436], [10.435, 0.798, 6.624], [4.944, 6.111, 8.308], [8.023, 6.105, 0.105], [2.579, 5.796, 10.045], [9.813, 3.185, 5.182]], "Sr": [[10.65, 1.782, 0.527], [6.986, 3.828, 1.49], [3.093, 10.456, 2.782], [2.221, 5.528, 5.379]]}}, "structure_relaxed_by_dft": {"cubic_cell_side_angstrom": 10.945, "positions_angstrom": {"Hf": [[9.771, 9.793, 2.824], [2.919, 0.845, 6.939], [7.753, 2.403, 9.449], [6.106, 8.911, 4.225], [9.352, 7.069, 4.538], [4.464, 4.978, 10.033], [7.339, 7.49, 1.344], [1.167, 9.248, 0.217], [0.428, 1.77, 5.069], [9.49, 5.064, 10.197], [9.779, 7.762, 7.69], [5.306, 1.59, 4.307], [5.973, 0.746, 7.405], [7.912, 3.239, 5.885], [1.589, 3.356, 8.454], [6.361, 5.475, 4.423], [1.669, 7.046, 8.635], [7.202, 9.317, 8.841], [3.025, 3.652, 2.607], [4.546, 8.187, 7.148], [3.231, 1.159, 10.133], [10.212, 4.282, 3.28], [1.324, 5.137, 0.511], [1.538, 9.047, 5.904], [10.609, 10.912, 8.524], [6.928, 5.557, 8.226], [4.402, 6.501, 2.119], [4.467, 8.687, 10.891], [8.224, 1.353, 3.364], [9.101, 10.451, 5.739], [6.674, 0.19, 0.604], [1.267, 7.498, 2.67]], "N": [[10.079, 0.569, 3.968], [1.658, 1.128, 8.805], [10.331, 8.885, 5.016], [0.653, 8.791, 7.783], [5.606, 8.376, 2.328], [4.578, 1.697, 6.192], [7.006, 0.336, 9.276], [0.693, 9.411, 2.22], [8.968, 9.723, 7.704], [6.727, 3.264, 4.223]], "O": [[6.402, 1.034, 2.519], [8.782, 3.358, 10.893], [2.347, 5.678, 2.28], [3.345, 3.22, 9.495], [2.679, 8.527, 9.87], [5.228, 8.657, 9.027], [7.025, 2.498, 7.552], [4.335, 5.1, 3.832], [7.886, 9.963, 4.068], [6.443, 2.049, 0.063], [3.108, 8.123, 1.565], [0.131, 6.158, 3.763], [4.296, 0.58, 8.566], [8.641, 0.109, 1.598], [3.72, 1.92, 3.172], [1.932, 3.203, 1.051], [6.907, 4.995, 6.33], [8.949, 7.911, 2.445], [9.175, 2.799, 2.426], [10.558, 10.065, 10.359], [4.368, 4.478, 1.141], [8.549, 5.184, 3.919], [2.271, 7.983, 4.338], [1.724, 2.604, 6.525], [1.766, 0.124, 5.265], [10.633, 6.606, 9.16], [6.268, 4.241, 9.643], [3.334, 9.776, 6.753], [7.593, 1.127, 5.474], [0.795, 7.178, 0.641], [9.582, 1.498, 9.223], [7.842, 7.314, 8.441], [2.684, 7.382, 6.911], [0.385, 3.999, 9.933], [5.104, 6.731, 0.172], [1.631, 5.173, 7.677], [1.191, 3.391, 3.766], [2.098, 0.115, 0.497], [7.011, 9.037, 0.006], [10.449, 4.905, 1.325], [4.98, 10.537, 4.346], [9.725, 6.367, 6.333], [4.675, 10.685, 0.342], [5.068, 7.454, 5.367], [7.39, 7.306, 4.703], [8.621, 4.411, 8.494], [6.212, 9.674, 6.919], [6.404, 5.955, 2.435], [10.444, 0.795, 6.62], [4.944, 6.129, 8.285], [8.013, 6.107, 0.083], [2.598, 5.826, 10.061], [9.812, 3.15, 5.154]], "Sr": [[10.634, 1.785, 0.528], [6.99, 3.844, 1.466], [3.082, 10.425, 2.811], [2.286, 5.494, 5.409]]}}, "run_times": ["melt and quench on the learned potential PET-MAD-S 1.6 (with VASP's single points, to correct its pressure), 6 runs (94 to 105 atoms): 4,491 to 6,882 s each on 4 vCPUs (AMD EPYC, Intel Xeon).", "r²SCAN+rVV10 relaxation in VASP, 6 runs (94 to 105 atoms): 573 to 1,753 s each on 16 vCPUs (AMD EPYC).", "r²SCAN response to a field in VASP, 4 runs (94 to 105 atoms): 1,580 to 2,645 s each on 16 vCPUs (AMD EPYC).", "r²SCAN+rVV10 force constants in VASP, 4 runs (94 to 105 atoms): 558 to 1,086 s each on 16 vCPUs (AMD EPYC).", "r²SCAN+rVV10 elastic constants in VASP, 6 runs (94 to 105 atoms): 1,043 to 2,188 s each on 16 vCPUs (AMD EPYC, Intel Xeon).", "HSE06 levels in VASP, 4 runs (94 to 105 atoms): 265 to 453 s each on 16 vCPUs (AMD EPYC).", "r²SCAN optical spectrum in VASP, 4 runs (94 to 105 atoms): 902 to 973 s each on 16 vCPUs (AMD EPYC)."]}